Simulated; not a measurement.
{"formula": "MnAu5", "space_group": "P-62m", "property": "orbital make-up of the electronic states", "method": {"name": "r²SCAN, with Löwdin's projections of the states", "program": "our DFT code", "known_error": "In our tests on 61 crystals, our DFT code and VASP agreed within 0.05 eV on a centre and 1 point on a share nine times in ten, but another choice of orbitals often changes a share by 10 to 60% of itself, and typically moves a centre by 0.1 eV, or by 0.3 for an early metal's d and 0.7 for a metal's p."}, "notes": ["Our DFT code projects the states on free atoms' orbitals, made orthogonal by Löwdin's method, and our own script averages over energy, so counts and shares are approximate.", "A shell's centre is the mean energy of the middle 80% of its filled states, over all its element's atoms, and its marks are the means around their 10% and 90% points. Its count includes its share of the bonds, so a formally empty shell has one too.", "Energies are from the Fermi level, and states are counted down to −12 eV. A shell may have gaps between its marks, so its centre is a mean and needn't be a level. Weight in a distant band can pull a mark far out, and the centre too.", "Densities of states are of both spins, and are converged to about 5%, except beside narrow peaks and in dips. Those at the Fermi level are averaged over about 0.1 eV, so beside a steep edge they take in its tail.", "These states are calculated without spin–orbit coupling, which would split Au 5d.", "The remaining notes are on the crystal's structure and ground state.", "r²SCAN can give a metal moments that are too large, or that the real one lacks, and can choose the wrong order."], "caution": "Some of these results are doubtful; see the notes after them.", "values": {"filled_shells": {"Mn 3d": {"electrons_per_atom": 5.4, "centre_eV": -3.64, "lower_mark_eV": -5.6, "upper_mark_eV": -2.2}, "Au 5d": {"electrons_per_atom": 9.8, "centre_eV": -4.52, "lower_mark_eV": -6.5, "upper_mark_eV": -2.5}}, "states_at_the_fermi_level_per_eV_per_atom": 0.31, "mean_states_per_eV_per_atom_in_ranges_from_the_fermi_level": {"−1.5 to 0 eV": 0.31, "−0.3 to 0 eV": 0.31, "0 to 0.3 eV": 0.32, "0 to 1.5 eV": 0.38}, "shares_at_the_fermi_level_percent": {"Au 5d": 20, "Mn 3d": 15, "the rest": 65}, "states_at_the_fermi_level_per_eV_per_atom_of_its_element": {"Mn 3d": 0.28, "Au 5d": 0.072}}, "structure": {"cell": {"a": 5.001, "c": 4.78}, "sites": [["Mn", "1a", 0, 0, 0], ["Au", "2c", "1/3", "2/3", 0], ["Au", "3g", 0.3264, 0, 0.5]], "relaxed_in": "r²SCAN", "starting_structure": "a calculated one from the Alexandria database"}, "ground_state": {"method": "r²SCAN", "program": "our DFT code", "energy_above_hull_meV_per_atom": 29, "magnetic_order": "antiferromagnetic"}, "notes_on_the_results": {"notes": ["Within 1.5 eV of the Fermi level the density of states, per eV and atom and averaged over about 0.1 eV, is highest (0.47) at +0.95 eV. Within 1.5 eV of the Fermi level it is lowest (0.28) at −0.70 eV.", "The rest of the states lies in shells that aren't named, such as most elements' outer s, or in no orbital, as between the atoms. At the Fermi level it is so large that the named shells are a poor description. Most metals' empty p shells aren't projected on, so their neighbours' counts and shares take in part of that weight.", "The remaining notes are on the crystal's structure and ground state.", "Another structure of this formula, one from Alexandria in space group Pmmn, lies 15 meV per atom below the crystal.", "A non-collinear magnetic order, of which none was calculated, is likely to be lower."]}, "run_times": {"this_property": ["Our DFT code, r²SCAN single point with density of states (12 atoms, 224 k-points, 1,456-point k-mesh for the density of states, spin-polarised): 1.9 min on 16 vCPUs (Intel Xeon)."]}}